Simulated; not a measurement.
{"formula": "Bi4GeTe7", "space_group": "P-3m1", "property": "point defect", "of": {"defect": "Te vacancy", "site": ["Te", "2d", "1/3", "2/3", 0.6549]}, "method": {"name": "DD-RSH-CAM supercell at one k-point, with the atoms held where r²SCAN+rVV10 left them after a search in PBEsol, and corrected for its size", "program": "VASP 6.6.1, with our DFT code for the band gap and the permittivities, and pydefect 0.10.1 for the correction", "known_error": "Seven anion vacancies' levels were 0.2 eV from measured ones on average."}, "notes": ["Only the nearest neighbours are listed, so longer bonds may be left out.", "The remaining notes are on the crystal's structure and ground state.", "Without spin–orbit coupling, the gap in r²SCAN+rVV10 of a compound of Pb, Bi or Po can be far wider than the real one, as it is in PbTe and Bi₂Te₃.", "With spin–orbit coupling a gap in r²SCAN+rVV10 is usually too narrow, so it needn't be nearer the real one than the gap without."], "caution": "Some of these results are doubtful; see the notes after them.", "values": {"host_band_gap_eV": 0.79, "stable_charges": [2, 0, -2], "further_charges_may_be_stable": true, "transition_levels": [{"charges": "+2/0", "above_valence_band_eV": 0.44, "below_conduction_band_eV": 0.35}, {"charges": "0/-2", "above_valence_band_eV": 0.64, "below_conduction_band_eV": 0.14}]}, "structure": {"cell": {"a": 4.359, "c": 24.436}, "sites": [["Bi", "2d", "1/3", "2/3", 0.1523], ["Bi", "2d", "1/3", "2/3", 0.4159], ["Ge", "1a", 0, 0, 0], ["Te", "1b", 0, 0, 0.5], ["Te", "2c", 0, 0, 0.2231], ["Te", "2d", "1/3", "2/3", 0.6549], ["Te", "2d", "1/3", "2/3", 0.9329]], "relaxed_in": "r²SCAN+rVV10", "starting_structure": "a calculated one from the Materials Project"}, "ground_state": {"method": "r²SCAN+rVV10", "program": "our DFT code", "energy_above_hull_meV_per_atom": 11, "magnetic_order": "none"}, "notes_on_the_results": {"notes": ["Charges from +2 to −2 were calculated, in a supercell of 84 atoms whose images lie 11.5 Å apart. There, at one mean-value k-point, away from Γ, VASP relaxed 16 defect structures with PBEsol, and then, with r²SCAN+rVV10, the best at each charge that the defect held. A relaxation stops, often at its first step in the second functional, once it is predicted to gain under 4 meV more in the first or 8 meV in the second, and that gain is counted. One that runs out of steps may have up to 50 meV left. The size correction (after Kumagai and Oba) uses a static permittivity taken as 28 to over 200 by axis. In our DFT code's perturbation theory with r²SCAN a polar vibration is too near zero in frequency to fix the permittivity, and that vibration is taken as real and very soft. Of three sites it is on the one that is lowest at a charge of +2, by 0.09 and 0.25 eV in PBEsol. Its other charges were started only there, and on another site its levels may differ. Of the four sites that Te has, only three were calculated.", "VASP then ran DD-RSH-CAM on five of the defect's structures and on the perfect cell, with the atoms held. Those are the states that were stable in r²SCAN or might become so, and the hybrid hasn't tested any other charge. The valence-band top is the perfect cell's highest level, moved by r²SCAN's step from its k-point to the true top, and the gap of 0.8 eV is DD-RSH-CAM's by our DFT code. Spin–orbit coupling is left out, and may narrow that gap by up to about 1 eV. DD-RSH-CAM's share of exact exchange falls from 100% at short range to 4% at long range, which is the inverse of the crystal's electronic permittivity, and is half way between at 0.4 Å.", "As the Fermi level rises through the gap, the defect's charge goes from +2 to 0, then −2. (+2/0) lies 0.44 eV above the valence-band top and 0.35 eV below the conduction-band bottom. It takes more than one electron at once (negative U), and there the charge +1 lies 0.11 eV higher. (0/−2) lies 0.64 eV above the valence-band top and 0.14 eV below the conduction-band bottom. It takes more than one electron at once, but there the charge −1 lies 0.10 eV higher, so near that a negative U isn't shown.", "Counting from the valence-band top, the study from r²SCAN+rVV10's energies, in HSE06's gap of 1.0 eV, has (+2/0) at 0.43 eV; (0/−2) at 0.69 eV. That puts (+2/0) 0.52 eV and (0/−2) 0.27 eV below HSE06's conduction-band bottom. Not all of that study's levels are settled.", "At a charge of +2, its 3 nearest Bi (at first 3.05 Å away) move about 0.25 Å outwards. At a charge of 0, its 3 nearest Bi (at first 3.05 Å away) move about 0.1 Å inwards. At a charge of −2, one Bi atom nearby moves 1.3 Å towards the site, and then has 4 Te at 3.02 to 3.60 Å and 2 Bi at 3.17 to 3.29 Å.", "That near the conduction-band bottom, and at so high a charge, (0/−2) may not lie in the gap at all, given the error of the correction for the cell's size. Not every starting structure settled in the search for a distortion that traps an electron at a charge of +2, so a lower state at a charge of +1 may have been missed."]}, "run_times": {"this_property": ["Our DFT code, r²SCAN DFPT permittivity and Born charges with their ground state (12 atoms, 144 k-points, 288-point k-mesh for the density and further k-points of its own for the field's response): 7 s on one H100 GPU.", "Our DFT code, RPA@r²SCAN dielectric matrix at one q-point with its ground state (12 atoms, 4 k-points, 1,678 empty bands, 150 eV screening cutoff): 37 s on 16 vCPUs (AMD EPYC).", "Our DFT code, DD-RSH-CAM single point (12 atoms, 36 k-points): 47 s on 16 vCPUs (AMD EPYC).", "Our DFT code, DD-RSH-CAM's screened stand-in single point with band energies (12 atoms, 36 k-points, bands at 5 k-points): 1.7 min on 16 vCPUs (AMD EPYC).", "Our DFT code, r²SCAN single point, 2 runs (12 atoms): 7 s (27 k-points) and 13 s (144 k-points) on 4 vCPUs (AMD EPYC).", "Our DFT code, r²SCAN single point with band energies (12 atoms, 98 k-points, bands at 39 k-points): 8 s on 16 vCPUs (AMD EPYC).", "Our DFT code, r²SCAN single point with band energies, 2 runs (12 atoms, 98 k-points): 11 s (bands at 3 k-points) and 43 s (bands at 4 k-points) on 4 vCPUs.", "Our DFT code, HSE06 single point with band energies (12 atoms, 36 k-points, bands at 5 k-points): 1.9 min on 16 vCPUs (AMD EPYC).", "Our DFT code, r²SCAN DFPT Γ-point phonons, permittivity and Born charges with their ground state (12 atoms, 98 k-points, 363-point k-mesh for the density and further k-points of its own for the field's response): 2.9 min on 16 vCPUs (AMD EPYC).", "Our DFT code, r²SCAN DFPT Γ-point phonons with their ground state (12 atoms, 288 k-points): 3.2 min on 16 vCPUs (AMD EPYC).", "pydefect, finite-size charge corrections, 22 runs: 3 to 6 s each on 4 vCPUs, summing to 83 s.", "Its runs, timed or not, include those on the perfect crystal, and the semilocal search for the defect's structures."]}}